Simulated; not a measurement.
{"formula": "LiNi6Si6", "space_group": "P6/mmm", "property": "Bader charges", "method": {"name": "r²SCAN, with Bader's analysis of the density", "program": "our DFT code", "known_error": "In our tests on over 100 crystals, our DFT code's and VASP's mean charges of an element differed by 0.01 e in the median, and by about 0.3 e at most, in perchlorates, where our DFT code's match a calculation with all the electrons."}, "notes": ["Sites are numbered by element in the order of the structure's list, and are given only where an element's atoms differ by 0.05 e or more.", "A Bader charge is not an oxidation state: in a salt it's usually smaller, and in an alloy it also counts how the atoms share the space.", "Our own script averages the atoms' charges, and gives any maximum of the density on a bond between two like atoms of a non-metal or metalloid to those atoms.", "Electrons between the atoms, as in an electride, count as an atom's unless the density has a maximum there."], "values": {"mean_charges_e": {"Li": 0.87, "Ni": -0.42, "Si": 0.28}, "charges_of_unlike_sites_e": {"Si1": 0.17, "Si2": 0.18, "Si3": 0.38, "Si4": 0.27}, "mean_basin_volumes_Å3": {"Li": 3.3, "Ni": 11.6, "Si": 13.3}}, "structure": {"cell": {"a": 8.374, "c": 7.529}, "sites": [["Li", "1a", 0, 0, 0], ["Li", "2d", "1/3", "2/3", 0.5], ["Ni", "6i", 0.5, 0, 0.2449], ["Ni", "12o", 0.1668, 0.3336, 0.252], ["Si", "2e", 0, 0, 0.3435], ["Si", "4h", "1/3", "2/3", 0.1568], ["Si", "6j", 0.3305, 0, 0], ["Si", "6k", 0.3367, 0, 0.5]], "relaxed_in": "r²SCAN", "starting_structure": "a measured one from the Crystallography Open Database"}, "ground_state": {"method": "r²SCAN", "program": "our DFT code", "energy_above_hull_meV_per_atom": 8, "magnetic_order": "none"}, "run_times": {"this_property": ["Our DFT code, r²SCAN single point with Bader charges (39 atoms, 252 k-points): 36 s on 16 vCPUs (AMD EPYC)."]}}